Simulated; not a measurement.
{"series": "Binding of L, with a charge of −1, to give Ti(III) with 2 × L, at a net charge of +1", "what_changes": "the ligand L", "about": "These values are gathered from the members' own records, and the series may have further members that aren't given here. A pair of members is compared in the methods that have both. The methods disagree on it if two put it in opposite orders, each by more than any stated margin, and it's otherwise too close to tell if one is within that margin. Signs are counted likewise. A percentage is null where the mean size is within the margin. Agreement between methods doesn't show that they're right.", "quantities": [{"quantity": "log₁₀ K of binding, with 12 outer waters", "methods_and_checks": ["Single points in def2-TZVPD and SMD water, with any CCSD(T) in a local approximation (DLPNO) and near its basis limit, on B3LYP-D4's structures and vibrations of the lowest forms that a learned potential proposed, at 25 °C. Any CCSD(T) has ωB97M-V's outer waters. All methods share their arrangements, which scatter by about 6 kJ/mol a solute, so small differences between members may be chance. Against 553 binding constants that were measured, or follow from measured constants, ωB97M-V's values with 12 outer waters were 2.5 powers of ten off on average (50% of their mean size), with a mean error of +1.8. The other methods' average misses were: PBE0-D3(BJ) 3.3, r²SCAN-D4 2.9, CCSD(T) 2.5 (on 131). Between like-charged cases that differ only in the ion or the ligand, the 2741 changes were off by 67% of their measured mean size, and 92% of the 1754 of a power of ten or more had the right sign. Within one oxidation state, the 2708 changes were off by 67% of their measured mean size, and 92% of the 1736 of a power of ten or more had the right sign. The check of ωB97M-V, whose marks were 2 powers of ten, 50% and 85%, was missed."], "members": [{"member": "chloride, as Cl⁻", "note": "[TiCl(H₂O)₅]²⁺ + Cl⁻ ⇌ [TiCl₂(H₂O)₄]⁺ + H₂O.", "ωB97M-V": -1.5, "PBE0-D3(BJ)": -0.1, "r²SCAN-D4": -0.2}, {"member": "fluoride, as F⁻", "note": "[TiF(H₂O)₅]²⁺ + F⁻ ⇌ [TiF₂(H₂O)₄]⁺ + H₂O.", "ωB97M-V": 5.4, "PBE0-D3(BJ)": 5.0, "r²SCAN-D4": 5.4}], "agreement": {"margin": 0.5, "all methods": {"on_each_member's_sign": {"agree": 1, "disagree": 0, "too_close_to_tell": 1}, "on_each_pair's_order": {"agree": 1, "disagree": 0}}, "PBE0-D3(BJ) against ωB97M-V": {"on_each_member's_sign": {"agree": 1, "disagree": 0, "too_close_to_tell": 1}, "on_each_pair's_order": {"agree": 1, "disagree": 0}, "mean_difference": 0.5, "mean_absolute_difference_as_percent_of_the_mean_size": 26.1, "mean_absolute_difference_in_changes_between_members_as_percent_of_their_mean_size": 26.1}, "r²SCAN-D4 against ωB97M-V": {"on_each_member's_sign": {"agree": 1, "disagree": 0, "too_close_to_tell": 1}, "on_each_pair's_order": {"agree": 1, "disagree": 0}, "mean_difference": 0.65, "mean_absolute_difference_as_percent_of_the_mean_size": 18.8, "mean_absolute_difference_in_changes_between_members_as_percent_of_their_mean_size": 18.8}}}, {"quantity": "log₁₀ K of binding, with no outer waters", "methods_and_checks": ["Single points in def2-TZVPD and SMD water, with any CCSD(T) in a local approximation (DLPNO) and near its basis limit, on B3LYP-D4's structures and vibrations of the lowest forms that a learned potential proposed, at 25 °C. Each species' form was chosen by ωB97M-V, allowing for outer waters, and so needn't be its lowest without them, or in another method. Against 553 binding constants that were measured, or follow from measured constants, ωB97M-V's values with no outer waters were 9.3 powers of ten off on average (185% of their mean size), with a mean error of +9.3. The other methods' average misses were: PBE0-D3(BJ) 10.0, r²SCAN-D4 10.1, LC-ωPBE-D3(BJ) 10.4, CCSD(T) 9.1 (on 188). Between like-charged cases that differ only in the ion or the ligand, the 2741 changes were off by 121% of their measured mean size, and 93% of the 1754 of a power of ten or more had the right sign. Within one oxidation state, the 2708 changes were off by 120% of their measured mean size, and 93% of the 1736 of a power of ten or more had the right sign. The check of ωB97M-V, whose marks were 2 powers of ten, 50% and 85%, was missed."], "members": [{"member": "chloride, as Cl⁻", "note": "[TiCl(H₂O)₅]²⁺ + Cl⁻ ⇌ [TiCl₂(H₂O)₄]⁺ + H₂O.", "ωB97M-V": 7.0, "PBE0-D3(BJ)": 7.7, "r²SCAN-D4": 7.9, "LC-ωPBE-D3(BJ)": 7.5}, {"member": "fluoride, as F⁻", "note": "[TiF(H₂O)₅]²⁺ + F⁻ ⇌ [TiF₂(H₂O)₄]⁺ + H₂O.", "ωB97M-V": 22.3, "PBE0-D3(BJ)": 22.2, "r²SCAN-D4": 23.7, "LC-ωPBE-D3(BJ)": 21.4}], "agreement": {"margin": 0.5, "all methods": {"on_each_member's_sign": {"agree": 2, "disagree": 0}, "on_each_pair's_order": {"agree": 1, "disagree": 0}}, "PBE0-D3(BJ) against ωB97M-V": {"on_each_member's_sign": {"agree": 2, "disagree": 0}, "on_each_pair's_order": {"agree": 1, "disagree": 0}, "mean_difference": 0.3, "mean_absolute_difference_as_percent_of_the_mean_size": 2.7, "mean_absolute_difference_in_changes_between_members_as_percent_of_their_mean_size": 5.2}, "r²SCAN-D4 against ωB97M-V": {"on_each_member's_sign": {"agree": 2, "disagree": 0}, "on_each_pair's_order": {"agree": 1, "disagree": 0}, "mean_difference": 1.15, "mean_absolute_difference_as_percent_of_the_mean_size": 7.8, "mean_absolute_difference_in_changes_between_members_as_percent_of_their_mean_size": 3.3}, "LC-ωPBE-D3(BJ) against ωB97M-V": {"on_each_member's_sign": {"agree": 2, "disagree": 0}, "on_each_pair's_order": {"agree": 1, "disagree": 0}, "mean_difference": -0.2, "mean_absolute_difference_as_percent_of_the_mean_size": 4.8, "mean_absolute_difference_in_changes_between_members_as_percent_of_their_mean_size": 9.2}}}, {"quantity": "the product's shortest bond from the centre to that ligand, in Å", "methods_and_checks": ["B3LYP-D4 in C-PCM water, with no outer waters. Each species' form was chosen by ωB97M-V, allowing for outer waters, and so needn't be its lowest without them, or in another method."], "members": [{"member": "chloride, as Cl⁻", "note": "In [TiCl₂(H₂O)₄]⁺.", "B3LYP-D4": 2.312}, {"member": "fluoride, as F⁻", "note": "In [TiF₂(H₂O)₄]⁺.", "B3LYP-D4": 1.86}]}]}